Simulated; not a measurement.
{"formula": "Yb2(CN2)3", "space_group": "R-3c", "property": "Bader charges", "method": {"name": "r²SCAN, with Bader's analysis of the density", "program": "our DFT code", "known_error": "In our tests on over 100 crystals, our DFT code's and VASP's mean charges of an element differed by 0.01 e in the median, and by about 0.3 e at most, in perchlorates, where our DFT code's match a calculation with all the electrons."}, "notes": ["A Bader charge is not an oxidation state: in a salt it's usually smaller, and in an alloy it also counts how the atoms share the space.", "Our own script averages the atoms' charges, and gives any maximum of the density on a bond between two like atoms of a non-metal or metalloid to those atoms.", "The values leave out spin–orbit coupling.", "The remaining notes are on the crystal's structure and ground state.", "r²SCAN binds trivalent Yb too weakly, by about 0.6 eV for each Yb atom beyond its usual error, and divalent YbCl₂ by 0.4, in our tests against measurement. It also puts Yb's filled 4f levels too high, which narrows the gap of a compound of divalent Yb or closes it.", "Beside the open 4f shell of trivalent Ce, Eu or Yb, the gap in r²SCAN usually opens at the 4f levels, and was 4 to 8 times too narrow in our tests on five oxides.", "r²SCAN can choose the wrong magnetic order, or give one to a crystal that really has none."], "caution": "The crystal's structure or ground state is in some doubt; see the notes after the results.", "structure": {"cell": {"a": 6.293, "c": 29.728}, "sites": [["Yb", "12c", 0, 0, 0.1641], ["C", "18e", 0.2968, 0, 0.25], ["N", "36f", 0.0049, 0.4076, 0.9557]], "relaxed_in": "r²SCAN", "starting_structure": "a calculated one from the Materials Project"}, "values": {"mean_charges_e": {"Yb": 2.12, "C": 1.82, "N": -1.62}, "mean_basin_volumes_Å3": {"Yb": 13.3, "C": 7.0, "N": 19.2}}, "ground_state": {"method": "r²SCAN", "program": "our DFT code", "energy_above_hull_meV_per_atom": 0, "magnetic_order": "ferromagnetic", "kind_of_order_is_decided_in_this_method": false}, "notes_on_the_results": {"notes": ["The basins leave out 4% of the cell, where the density is under 0.001 electrons per bohr³.", "The remaining notes are on the crystal's structure and ground state.", "Learned potentials relaxed some other structures of this formula and put them higher, and DFT didn't calculate them, so one may still be lower.", "A distortion to a lower symmetry strains the crystal by up to 0.2% and shifts atoms by up to 0.02 Å, which is averaged out in the structure that is given."]}, "run_times": {"this_property": ["Our DFT code, r²SCAN single point with Bader charges (22 atoms, 108 k-points, spin-polarised): 5.2 min on 16 vCPUs (AMD EPYC)."]}}